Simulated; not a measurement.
{"material": "amorphous Fe₂₉Co₂₈B₂₆P₁₇", "nominal_atomic_percent": {"B": 26.0, "Co": 28.0, "Fe": 29.0, "P": 17.0}, "how_its_cells_were_made": "The learned potential PET-OMat-S 1.0 cooled 4 melts of about 100 atoms (starting temperature 2300 to 2500 K) at 64 to 69 K/ps, with its pressure corrected to DFT's, to 45% of their starting temperature, and then to 300 K in a few ps. VASP, in r²SCAN at one k-point, with collinear spin from a ferromagnetic start, then relaxed each glass's atoms and volume at 0 K. So fast a quench leaves more disorder than a real glass has, and the composition may really crystallise or unmix.", "cell": "Number 3 of 4. One cell's values scatter about the glass's.", "atoms_in_the_cell": {"B": 25, "Co": 27, "Fe": 28, "P": 16}, "structure": {"method": "A learned potential's quench, relaxed in r²SCAN by VASP.", "cubic_cell_side_angstrom": 9.853, "positions_angstrom": {"B": [[5.17, 5.25, 2.73], [7.98, 7.98, 6.06], [4.38, 4.09, 0.48], [7.06, 0.64, 9.43], [6.31, 1.87, 1.99], [1.36, 3.97, 9.36], [8.15, 6.51, 0.24], [9.08, 6.25, 8.67], [1.1, 6.72, 6.18], [6.74, 6.11, 2.87], [2.34, 5.34, 8.84], [9.81, 0.19, 8.32], [6.79, 9.25, 5.59], [2.44, 6.94, 4.91], [3.96, 4.01, 2.22], [4.41, 9.31, 2.3], [6.48, 8.01, 1.69], [5.57, 5.97, 4.27], [8.24, 5.9, 3.61], [1.19, 0.5, 7.09], [4.02, 6.36, 1.38], [8.08, 7.48, 7.71], [8.59, 5.06, 5.03], [8.72, 1.38, 8.91], [3.27, 7.9, 2.16]], "Co": [[4.34, 1.66, 2.3], [1.36, 4.16, 7.3], [5.0, 7.36, 2.86], [4.24, 5.84, 9.17], [7.62, 1.6, 3.53], [2.42, 7.25, 0.43], [1.42, 7.16, 2.91], [4.68, 8.16, 0.59], [9.4, 1.77, 6.91], [5.57, 0.05, 3.85], [4.49, 7.24, 5.31], [9.31, 8.21, 9.29], [1.15, 6.78, 8.17], [0.19, 0.7, 0.51], [6.96, 7.69, 4.32], [0.52, 9.69, 2.9], [0.32, 3.39, 1.08], [9.26, 7.04, 4.81], [0.28, 5.96, 0.53], [9.24, 5.67, 6.83], [6.22, 6.14, 0.94], [6.21, 0.1, 1.33], [5.6, 0.78, 6.34], [7.04, 5.82, 8.41], [1.69, 0.53, 5.15], [3.77, 1.97, 4.84], [8.77, 9.55, 4.94]], "Fe": [[2.63, 9.7, 1.36], [7.83, 9.7, 7.58], [7.16, 4.18, 6.55], [4.92, 4.34, 5.47], [3.38, 3.43, 8.69], [3.34, 5.6, 3.6], [1.13, 5.2, 4.85], [5.32, 2.19, 9.73], [6.96, 4.29, 3.98], [5.87, 3.71, 1.73], [1.3, 1.93, 8.66], [9.04, 3.83, 8.69], [6.08, 7.99, 7.05], [3.17, 1.1, 7.12], [3.06, 5.85, 6.81], [2.51, 2.47, 1.02], [7.02, 2.2, 7.98], [2.5, 8.37, 6.51], [1.82, 9.2, 8.77], [2.25, 3.38, 3.25], [7.85, 2.24, 0.74], [5.23, 9.72, 8.57], [6.95, 8.25, 9.47], [0.05, 8.48, 6.86], [8.45, 7.38, 2.08], [9.32, 3.6, 3.56], [2.52, 4.88, 1.03], [8.22, 4.79, 1.72]], "P": [[6.81, 4.04, 9.63], [3.35, 1.0, 9.42], [0.71, 8.42, 1.16], [5.3, 5.86, 7.08], [2.3, 1.17, 3.13], [4.01, 9.57, 5.39], [7.66, 9.3, 2.99], [7.61, 1.41, 5.74], [9.66, 3.62, 5.86], [3.69, 7.87, 8.46], [2.75, 3.81, 5.5], [4.96, 2.73, 7.18], [0.84, 5.06, 2.56], [5.64, 2.53, 3.87], [9.44, 1.72, 2.34], [1.03, 8.44, 4.62]]}}, "density": {"method": "The volume that VASP's r²SCAN gave after the learned potential's quench.", "known_error": "Against 31 measured amorphous metals it was 3% high on average, and its root-mean-square error in a change was 9%.", "g_per_cm3": 6.81}}